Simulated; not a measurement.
{"formula": "CsPbI3", "space_group": "Pnma", "property": "relaxed structure and ground state", "method": {"name": "PBE0", "program": "dft", "in_general": "The crystal is relaxed with density functional theory in a plane-wave PAW code, using PBE0, a hybrid functional with a quarter of exact exchange, with spin. DFT starts from a learned potential's guess (PET-MAD or PET-OMat) where that lies near the starting structure, and from the starting structure too where the guess goes far. A few collinear magnetic orders are tried wherever a moment survives, and the relaxation keeps the starting symmetry unless such an order lowers it. All this is at 0 K, for perfectly ordered crystals, without zero-point energy, spin–orbit coupling, a Hubbard U or long-range dispersion forces. Here r²SCAN relaxes each crystal first and searches its magnetic orders. PBE0 then relaxes it again on a coarser k-mesh, and its energy is corrected to the usual mesh by the change that r²SCAN shows between the two. In HSE06, where we tested it, that leaves an error of about 2 meV per atom in an insulator, and up to 20 in a metal. Where both functionals give a crystal no moments and a gap of over 0.15 eV, and r²SCAN shows that the coarser mesh displaces its structure, that is corrected in the same way.", "caveats": ["Here k is in the reciprocal axes of the conventional cell. PBE0 is meant for wide gaps. In our tests, those that it put under 5 eV were 0.5 eV too wide on average, though ZnO's and AgCl's were a little too narrow.", "Spin–orbit coupling, which is left out, may narrow this gap. In our tests on 186 insulators with lead, pooled over methods from PBE and r²SCAN to hybrids and G₀W₀, it took 0.3 eV off the gap in the median, and up to 1.4.", "Two forms have this group. This is the yellow one, and the black perovskite is calculated apart."]}, "values": {"volume_Å3_per_atom": 47.3, "density_g_per_cm3": 5.06, "formation_energy_eV_per_atom": -1.166, "band_gap_eV": 3.9, "least_direct_gap_eV": 3.96, "magnetic_order": "none"}, "structure": {"cell": {"a": 10.776, "b": 4.852, "c": 18.096}, "sites": [["Cs", "4c", 0.0773, 0.25, 0.1734], ["Pb", "4c", 0.3364, 0.25, 0.9405], ["I", "4c", 0.2062, 0.25, 0.788], ["I", "4c", 0.3367, 0.25, 0.5022], ["I", "4c", 0.4753, 0.25, 0.1092]], "relaxed_in": "PBE0", "starting_structure": "a measured one from the Crystallography Open Database", "before_relaxation": {"space_group": "Pnma", "cell": {"a": 10.45, "b": 4.796, "c": 17.76}, "sites": [["Cs", "4c", 0.0843, 0.25, 0.1709], ["Pb", "4c", 0.3397, 0.25, 0.938], ["I", "4c", 0.2009, 0.25, 0.7872], ["I", "4c", 0.3367, 0.25, 0.5016], ["I", "4c", 0.4681, 0.25, 0.1145]]}}, "measured": ["Measured at 295 K: a = 10.450 Å, b = 4.796 Å and c = 17.760 Å (Straus et al., Journal of the American Chemical Society, 2019; COD 4127358). The relaxed volume is 6.3% larger. In the measured cell, the relaxed fractional coordinates put every atom within 0.13 Å of its measured place."], "notes_on_the_results": {"notes": ["Relaxed CsPbI₃: space group Pnma, 20 atoms in the primitive cell, 47.30 Å³ per atom, 5.06 g/cm³", "Neighbours: Cs has 9 I at 3.95 to 4.44 Å. Pb has 6 I at 3.10 to 3.40 Å [PbI₆ octahedron, angles 84 to 96°]. I1 has 1 Pb at 3.10 Å and 4 Cs (2 at 3.95 and 2 at 3.96 Å). I2 has 2 Pb at 3.26 Å (96° apart) and 3 Cs (2 at 4.04 and 1 at 4.10 Å). I3 has 3 Pb (2 at 3.29 and 1 at 3.40 Å) and 2 Cs at 4.09 and 4.44 Å.", "Formation energy: −1.166 eV per atom, from bcc Cs (space group Im-3m), fcc Pb (space group Fm-3m) and solid I₂ (space group Cmce).", "Magnetism: no moments.", "r²SCAN had relaxed the crystal to 46.58 Å³ per atom.", "Band gap (PBE0): 3.90 eV, indirect, from a point near k = (0, 0.2, 0) to the zone-boundary point k = (0.5, 0, 0.5). The least direct gap is 3.96 eV, at a point near k = (0.43, 0, 0). Spin–orbit coupling, which is left out, may narrow this gap. In our tests on 186 insulators with lead, pooled over methods from PBE and r²SCAN to hybrids and G₀W₀, it took 0.3 eV off the gap in the median, and up to 1.4. On this structure r²SCAN's gap is 2.90 eV, and its least direct gap is 2.93 eV. Here k is in the reciprocal axes of the conventional cell. PBE0 is meant for wide gaps. In our tests, those that it put under 5 eV were 0.5 eV too wide on average, though ZnO's and AgCl's were a little too narrow."]}, "run_times": {"this_calculation": ["r²SCAN single point, 3 runs (20 atoms): from 15 s (6 k-points) to 51 s (12 k-points, spin-polarised) on 4 vCPUs (AMD EPYC), summing to 1.8 min.", "r²SCAN relaxation, 2 runs (20 atoms): 17 s (12 k-points, 6 steps) and 24 s (42 k-points, 2 steps) on 16 vCPUs (Intel Xeon).", "PBE0 relaxation (20 atoms, 6 k-points, 5 steps): 92 s on 32 vCPUs (Intel Xeon).", "r²SCAN single point with band energies, 3 runs (20 atoms, 12 k-points): from 15 s (bands at 14 k-points) to 25 s (bands at 41 k-points) on 16 vCPUs, summing to 62 s.", "PBE0 single point with band energies (20 atoms, 8 k-points, bands at 4 k-points): 80 s on 32 vCPUs (Intel Xeon).", "Together these used 2.1 vCPU-hours."]}}